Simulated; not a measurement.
{"formula": "HfTiRh4Zn2", "space_group": "P4/mmm", "property": "electric field gradients and quadrupole couplings", "method": {"name": "r²SCAN", "program": "dft", "known_error": "In our tests on 74 crystals, 83 quadrupole couplings of various elements lay typically 10% from the measured ones, and within 25% four times in five, though small ones can be far off."}, "notes": ["The gradients are for atoms at rest. Vzz is the tensor's principal value of largest size. A coupling is the size of eQVzz/h, for the isotope's tabulated quadrupole moment Q (Stone, IAEA, INDC(NDS)-0833, 2021). A site's number counts its element's sites in the structure's order.", "Spin–orbit coupling is left out, which can move the gradients at and beside Hf. In our tests it moved some heavy elements' by next to nothing, and Bi's in Bi₂Se₃ by over half."], "caution": "Some of these results are doubtful; see the notes after them.", "structure": {"cell": {"a": 4.334, "c": 6.154}, "sites": [["Hf", "1a", 0, 0, 0], ["Ti", "1d", 0.5, 0.5, 0.5], ["Rh", "4i", 0, 0.5, 0.2584], ["Zn", "1b", 0, 0, 0.5], ["Zn", "1c", 0.5, 0.5, 0]], "relaxed_in": "r²SCAN", "starting_structure": "a calculated one from the Open Quantum Materials Database"}, "values": {"sites": {"Hf": {"Vzz_1e21_V_per_m2": 0.5, "asymmetry": 0.0, "isotope": "177Hf", "quadrupole_coupling_size_MHz": 40.7, "highest_NQR_line_MHz": 8.73}, "Ti": {"Vzz_1e21_V_per_m2": -0.1, "asymmetry": 0.0, "isotope": "49Ti", "quadrupole_coupling_size_MHz": 0.591, "highest_NQR_line_MHz": 0.127}, "Rh": {"Vzz_1e21_V_per_m2": 0.3, "asymmetry": 0.61}, "Zn1": {"Vzz_1e21_V_per_m2": 0.0}, "Zn2": {"Vzz_1e21_V_per_m2": -0.06, "asymmetry": 0.0, "Vzz_axis": "along c", "isotope": "67Zn", "quadrupole_coupling_size_MHz": 0.176, "highest_NQR_line_MHz": 0.053}}}, "ground_state": {"method": "r²SCAN", "program": "dft", "energy_above_hull_meV_per_atom": 5, "magnetic_order": "none"}, "notes_on_the_results": {"notes": ["At Zn2, a coarser mesh of k-points changes the gradient by 9%.", "At Zn1, Vzz is under 0.005 in size, and is counted as zero.", "At Hf, Ti and Rh, a coarser mesh of k-points may change the gradient by up to a quarter, or by 0.04 × 10²¹ V/m² where it is small."]}, "run_times": {"this_property": ["r²SCAN single point with electric field gradients (8 atoms, 3,388 k-points): 17 s on 16 vCPUs (AMD EPYC).", "r²SCAN single point with electric field gradients (8 atoms, 1,694 k-points): 37 s on 4 vCPUs (AMD EPYC).", "Together these used 7.0 vCPU-minutes."]}}